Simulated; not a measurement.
{"formula": "BiSb3Te3S3", "space_group": "Cm", "property": "band gap", "method": {"name": "HSE06, without phonons or spin–orbit coupling, but for the values that name the coupling", "program": "dft", "known_error": "In our tests on 56 compounds of Tl, Pb or Bi, HSE06 without spin–orbit coupling missed the measured gap by 0.5 eV on average, and was usually too wide."}, "notes": ["The change that spin–orbit coupling makes to the gap is from HSE06 made self-consistent with it.", "The gap with the coupling is the one to compare with measurement.", "In our tests on 16 gaps under 4 eV, HSE06 with the coupling was 0.2 eV narrower than measured on average, and it can be 1 eV narrower in an ionic crystal.", "The remaining notes are on the crystal's structure and ground state.", "The ground state's two gaps alone don't show whether spin–orbit coupling has inverted the bands."], "caution": "Some of these results are doubtful; see the notes after them.", "structure": {"cell": {"a": 20.288, "b": 4.116, "c": 7.189, "beta": 97.54}, "sites": [["Bi", "2a", 0, 0, 0], ["Sb", "2a", 0.1739, 0, 0.3884], ["Sb", "2a", 0.4909, 0, 0.5049], ["Sb", "2a", 0.6637, 0, 0.9106], ["Te", "2a", 0.4063, 0, 0.7968], ["Te", "2a", 0.757, 0, 0.5866], ["Te", "2a", 0.9064, 0, 0.3058], ["S", "2a", 0.0842, 0, 0.715], ["S", "2a", 0.2341, 0, 0.0977], ["S", "2a", 0.5848, 0, 0.1845]], "relaxed_in": "r²SCAN+rVV10", "starting_structure": "a calculated one, made by putting other elements into a structure from the Materials Project or the Crystallography Open Database and relaxing it with the learned potential PET-OMat"}, "values": {"band_gap_eV": 0.55, "gap_type": "direct", "valence_top_at": "Γ", "conduction_bottom_at": "Γ", "least_direct_gap_eV": 0.55, "band_gap_with_spin_orbit_eV": 0.26, "least_direct_gap_with_spin_orbit_eV": 0.26}, "ground_state": {"method": "r²SCAN+rVV10", "program": "dft", "energy_above_hull_meV_per_atom": 31, "band_gap_eV": 0.33, "band_gap_with_spin_orbit_eV": 0.1, "magnetic_order": "none"}, "notes_on_the_results": {"notes": ["In so narrow a gap the coupling may have inverted the bands, which this calculation doesn't check.", "The remaining notes are on the crystal's structure and ground state.", "The crystal's relaxation moved far from the starting structure."]}, "run_times": {"this_property": ["HSE06 single point with band energies, 3 runs (10 atoms): from 31 s (15 k-points, bands at 6 k-points) to 41 s (64 k-points, bands at 4 k-points) on 16 vCPUs (AMD EPYC), summing to 1.8 min.", "HSE06+SOC single point (10 atoms, 36 k-points): 1.9 min on 16 vCPUs (AMD EPYC).", "HSE06+SOC single point with band energies, 2 runs (10 atoms, 36 k-points, bands at 5 k-points): 4.0 to 4.2 min each on 32 vCPUs (Intel Xeon).", "Together these used 5.4 vCPU-hours."]}}